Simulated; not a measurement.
{"formula": "Bi2MgSe4", "space_group": "R-3m", "property": "point defect", "of": {"defect": "interstitial H"}, "method": {"name": "DD-RSH-CAM supercell at one k-point, with the atoms held where r²SCAN+rVV10 left them after a search in PBEsol, and corrected for its size", "program": "VASP 6.6.1, with our DFT code for the band gap and the permittivities, our DFT code for the step to the valence-band top, and pydefect 0.10.1 for the correction", "known_error": "Hydrogen's levels were 0.13 eV from measured ones on average in eight semiconductors. Any check of this hybrid's levels against measurement, here or in the notes, used r²SCAN's step from the supercell's highest filled level to the valence-band top. None was repeated with the hybrid's own step, which is used here. That step is calculated in our DFT code, and is taken to be the same in VASP."}, "notes": ["Charges from +1 to −1 were calculated, in a supercell of 49 atoms whose images lie 10.8 Å apart. There, at one mean-value k-point, away from Γ, VASP relaxed twelve defect structures with PBEsol, and then, with r²SCAN+rVV10, the best at each charge that the defect held. A relaxation stops, often at its first step in the second functional, once it is predicted to gain under 4 meV more in the first or 8 meV in the second, and that gain is counted. One that runs out of steps may have up to 50 meV left. The size correction (after Kumagai and Oba) uses a static permittivity of 14 to 53 by axis.", "Only its likeliest places were calculated, so a lower one may have been missed. Only the nearest neighbours are listed, so longer bonds may be left out.", "The remaining notes are on the crystal's structure and ground state.", "The ground state's two gaps alone don't show whether spin–orbit coupling has inverted the bands.", "Without spin–orbit coupling, the gap in r²SCAN+rVV10 of a compound of Pb, Bi or Po can be far wider than the real one, as it is in PbTe and Bi₂Te₃.", "With spin–orbit coupling a gap in r²SCAN+rVV10 is usually too narrow, unless the bands are inverted, so it needn't be nearer the real one than the gap without."], "structure": {"cell": {"a": 4.072, "c": 39.001}, "sites": [["Mg", "3a", 0, 0, 0], ["Bi", "6c", 0, 0, 0.4226], ["Se", "6c", 0, 0, 0.1296], ["Se", "6c", 0, 0, 0.2958]], "relaxed_in": "r²SCAN+rVV10", "starting_structure": "a guess, made by putting other elements into a known structure and scaling its cell"}, "values": {"host_band_gap_eV": 1.21, "stable_charges": [1, -1], "transition_levels": [{"charges": "+1/-1", "above_valence_band_eV": 0.93, "below_conduction_band_eV": 0.28}]}, "ground_state": {"method": "r²SCAN+rVV10", "program": "our DFT code", "energy_above_hull_meV_per_atom": 12, "magnetic_order": "none"}, "notes_on_the_results": {"notes": ["VASP then ran DD-RSH-CAM on three of the defect's structures and on the perfect cell, with the atoms held. Those are the states that were stable in r²SCAN or might become so, and the hybrid hasn't tested any other charge. The valence-band top is the perfect cell's highest level, moved by DD-RSH-CAM's own step from its k-point to the true top, and the gap of 1.2 eV is DD-RSH-CAM's by our DFT code. These values leave out spin–orbit coupling, which narrows the ground state's gap by 0.65 eV. The step from the perfect cell's highest filled level to the valence-band top is 0.40 eV, by two DD-RSH-CAM runs in our DFT code on r²SCAN+rVV10's structures: the perfect supercell at its one k-point, and the crystal's own cell on a k-mesh. Having only one k-point shifts that level, usually downwards through the exact exchange, and counting the step from it cancels that error. DD-RSH-CAM's share of exact exchange falls from 100% at short range to 9% at long range, which is the inverse of the crystal's electronic permittivity, and is half way between at 0.4 Å.", "As the Fermi level rises through the gap, the defect's charge goes from +1 to −1. (+1/−1) lies 0.93 eV above the valence-band top and 0.28 eV below the conduction-band bottom. It takes more than one electron at once (negative U), and there the charge 0 lies 0.28 eV higher by a hydrogen-like estimate.", "Counting from the valence-band top, the study from r²SCAN+rVV10's energies, in HSE06's gap of 1.2 eV, has (+1/−1) at 0.88 eV. That puts (+1/−1) 0.31 eV below HSE06's conduction-band bottom.", "At a charge of +1, it has 1 Se at 1.54 Å. At a charge of −1, it has 1 Bi at 1.82 Å, and one Bi atom has moved 1.0 Å towards it."]}, "run_times": {"this_property": ["Our DFT code, r²SCAN DFPT permittivity and Born charges with their ground state (7 atoms, 128 k-points, 432-point k-mesh for the density and further k-points of its own for the field's response): 47 s on 16 vCPUs (AMD EPYC).", "Our DFT code, RPA@r²SCAN dielectric matrix at one q-point with its ground state (7 atoms, 4 k-points, 779 empty bands, 150 eV screening cutoff): 8 s on 16 vCPUs (AMD EPYC).", "Our DFT code, DD-RSH-CAM single point (7 atoms, 100 k-points): 40 s on 16 vCPUs (AMD EPYC).", "Our DFT code, DD-RSH-CAM's screened stand-in single point with band energies (7 atoms, 100 k-points, bands at 3 k-points): 89 s on 16 vCPUs (AMD EPYC).", "Our DFT code, r²SCAN single point, 2 runs (7 atoms): 7 s (64 k-points) and 13 s (256 k-points) on 4 vCPUs (AMD EPYC).", "Our DFT code, r²SCAN single point with band energies, 2 runs (7 atoms, 64 k-points): 6 s (bands at 3 k-points) and 12 s (bands at 48 k-points) on 4 vCPUs (AMD EPYC).", "Our DFT code, HSE06 single point with band energies (7 atoms, 100 k-points, bands at 3 k-points): 56 s on 16 vCPUs (AMD EPYC).", "Our DFT code, r²SCAN single point with band energies (7 atoms, 98 k-points, bands at 4 k-points): 7 s on 4 vCPUs (AMD EPYC).", "Our DFT code, r²SCAN DFPT Γ-point phonons, permittivity and Born charges with their ground state (7 atoms, 128 k-points, 432-point k-mesh for the density and further k-points of its own for the field's response): 67 s on 16 vCPUs (AMD EPYC).", "pydefect, finite-size charge corrections, 14 runs: 2 to 3 s each on 4 vCPUs, summing to 31 s.", "Our DFT code, DD-RSH-CAM single point of the perfect supercell for the step to the valence-band top (49 atoms, 1 k-point): 14 s on 16 vCPUs (Intel Xeon).", "Our DFT code, DD-RSH-CAM single point with band edges for the step to the valence-band top (7 atoms, 98 k-points): 10 s on 16 vCPUs (Intel Xeon).", "Its runs, timed or not, include those on the perfect crystal, and the semilocal search for the defect's structures."]}}